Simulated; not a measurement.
{"formula": "YNiPt", "space_group": "P-62m", "property": "plasma frequency and Fermi velocity", "method": {"name": "r²SCAN", "program": "The DFT code and BoltzTraP2 26.3.1", "known_error": "In our tests on 28 metals, its plasma frequencies missed the measured ones by 13% in the median and were mostly too high, most of all in the magnets Fe and FeSn, at 1.7 and 2.6 times the measured."}, "notes": ["BoltzTraP2 interpolated the bands from 4760 irreducible k-points. The sums over the Fermi surface are at 300 K, without spin–orbit coupling. The plasma frequency is Drude's, unscreened. All electrons are taken to have one mean free path λ, which isn't calculated. Correlations that make electrons heavier are left out."], "values": {"plasma_frequency_eV": 2.95, "rms_fermi_velocity_1e5_m_per_s": 3.47, "resistivity_times_mean_free_path_1e-16_ohm_m2": 21.8, "lowest_plasma_frequency_eV": 2.42, "highest_plasma_frequency_eV": 3.8, "resistivity_times_mean_free_path_along_best_axis_1e-16_ohm_m2": 14.7, "resistivity_times_mean_free_path_along_worst_axis_1e-16_ohm_m2": 28.8}, "structure": {"cell": {"a": 6.829, "c": 3.886}, "sites": [["Y", "3f", 0.3973, 0, 0], ["Ni", "1a", 0, 0, 0], ["Ni", "2d", "1/3", "2/3", 0.5], ["Pt", "3g", 0.7543, 0, 0.5]], "relaxed_in": "r²SCAN", "starting_structure": "a calculated one from the Open Quantum Materials Database"}, "ground_state": {"method": "r²SCAN", "program": "dft", "energy_above_hull_meV_per_atom": 103, "magnetic_order": "none"}, "notes_on_the_results": {"notes": ["The plasma frequency is 2.42 eV in the ab plane and 3.80 along c, with a root mean square of 2.95. On their own k-mesh, these sums have 0.48 states per eV and atom at the Fermi level.", "The resistivity times λ is 28.8 × 10⁻¹⁶ Ω m² in the ab plane and 14.7 along c, with a harmonic mean of 21.8."]}, "run_times": {"this_property": ["r²SCAN single point with band energies, 2 runs (9 atoms, 360 k-points): 33 s (bands at 56 k-points) and 48 s (bands at 126 k-points) on 4 vCPUs (Intel Xeon).", "r²SCAN single point with band energies, 14 runs (9 atoms, 360 k-points): from 18 s (bands at 312 k-points) to 62 s (bands at 952 k-points) on 16 vCPUs, summing to 9.1 min.", "BoltzTraP2, band interpolation and Boltzmann transport, 5 runs (9 atoms): from 4 s (8 bands, 126 irreducible k-points) to 41 s (9 bands, 1,800 irreducible k-points) on 4 vCPUs (AMD EPYC), summing to 66 s.", "BoltzTraP2, band interpolation and Boltzmann transport (9 atoms, 9 bands, 4,760 irreducible k-points): 2.4 min on 32 vCPUs (AMD EPYC).", "Together these used 3.9 vCPU-hours."]}}